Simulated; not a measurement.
{"formula": "BaLaBiNiO6", "space_group": "P1", "property": "surface energy and band edges", "of": {"face": "(1 0 -1)", "terminations": ["half a plane of Ni, with O at 0.73 Å beneath it as cut", "half a plane of Ni, with O at 0.91 Å beneath it as cut"]}, "method": {"name": "r²SCAN+U (U = 2.4 eV on Ni) on a slab, with HSE06 for the band edges that are marked so", "program": "dft"}, "notes": ["The cut leaves half of one plane on each side, and a face that ends in a whole plane can have very different values.", "The cut breaks 10.3 Ba–O (2.62 to 3.12 Å), 10.3 Ni–O (2.06 to 2.11 Å) and 6.8 La–O (2.45 to 3.25 Å) bonds per nm², besides 3.4 La–O (3.31 Å) contacts, for the two new faces together.", "The slab's two sides differ, so its energy and stress are their means, and any pair of numbers is in the order of the terminations.", "With a U, the d or f electrons at a face may have several states, and no other was sought.", "The slab is bare and stoichiometric. A learned potential (PET-OMat) chose its cut and starting positions, from which r²SCAN+U relaxed it, with its middle held.", "The values leave out spin–orbit coupling.", "The remaining notes are on the crystal's structure and ground state.", "In our tests on oxides of divalent Mn or Ni, the gap in r²SCAN with a U was mostly too narrow, by up to 1.8 eV.", "r²SCAN+U can choose the wrong magnetic order, or give one to a crystal that really has none."], "caution": "Some of these results are doubtful; see the notes after them.", "values": {"mean_surface_energy_J_per_m2": null, "ionisation_energy_eV": null, "electron_affinity_eV": null}, "structure": {"cell": {"a": 5.783, "b": 5.785, "c": 5.802, "alpha": 119.53, "beta": 119.63, "gamma": 90.36}, "sites": [["Ba", "1a", 0, 0, 0], ["La", "1a", 0.4877, 0.5181, 0.0034], ["Bi", "1a", 0.7516, 0.2515, 0.5027], ["Ni", "1a", 0.2499, 0.7521, 0.5026], ["O", "1a", 0.0493, 0.4485, 0.4939], ["O", "1a", 0.0517, 0.5197, 0.0062], ["O", "1a", 0.4772, 0.9534, 0.9995], ["O", "1a", 0.4914, 0.0972, 0.5899], ["O", "1a", 0.5337, 0.5333, 0.4648], ["O", "1a", 0.9302, 0.9258, 0.462]], "relaxed_in": "r²SCAN+U (U = 2.4 eV on Ni)", "starting_structure": "a calculated one from the Alexandria database", "slab": {"atoms": 100, "thickness_A": 23.7, "surface_cell": {"a": 5.78, "b": 10.11, "gamma": 90.0}}}, "ground_state": {"method": "r²SCAN+U", "program": "dft", "energy_above_hull_meV_per_atom": 33, "magnetic_order": "antiferromagnetic"}, "notes_on_the_results": {"notes": ["The slab, or the cell that it's set against, may not have kept the crystal's state of spins and orbitals, since the slab has under a quarter of that cell's gap. So its figures are unreliable, and none is given as a value.", "The remaining notes are on the crystal's structure and ground state.", "The crystal's relaxation began in space group Cm with 10 atoms in the primitive cell, and didn't keep that symmetry."], "on_the_method": {"known_error": "None applies, since it gives no value."}}, "run_times": {"this_property": ["The learned potential PET-OMat, first guess at the structure, which DFT may not use (20 atoms): 8 s on 4 vCPUs (AMD EPYC).", "The learned potential PET-OMat, screening and relaxations of candidate slabs, 6 runs (at most 96 atoms): from 53 s (1 face) to 4.3 min (12 faces) on 16 vCPUs (AMD EPYC), summing to 11 min.", "r²SCAN+U single point, 29 runs (spin-polarised): from 11 s (20 atoms, 48 k-points) to 16 min (100 atoms, 49 k-points, cell with vacuum) on 16 vCPUs, summing to 1.9 h.", "r²SCAN+U single point, 9 runs (spin-polarised, cell with vacuum): from 7.0 min (120 atoms, 50 k-points) to 31 min (100 atoms, 60 k-points) on 32 vCPUs, summing to 3.0 h.", "r²SCAN+U relaxation in a fixed cell, 6 runs (spin-polarised, cell with vacuum): from 1.8 min (60 atoms, 6 k-points, 7 steps) to 25 min (80 atoms, 28 k-points, 5 steps) on 16 vCPUs (Intel Xeon), summing to 57 min.", "r²SCAN+U relaxation in a fixed cell, 2 runs (28 k-points, spin-polarised, cell with vacuum): 15 min (100 atoms, 4 steps) and 17 min (120 atoms, 7 steps) on 32 vCPUs (Intel Xeon).", "r²SCAN+U single point with band energies (100 atoms, 60 k-points, bands at 22 k-points, spin-polarised, cell with vacuum): 45 min on 32 vCPUs (Intel Xeon).", "r²SCAN+U single point with band energies (20 atoms, 24 k-points, bands at 1 k-point, spin-polarised): 41 s on 4 vCPUs (Intel Xeon).", "r²SCAN+U single point with band energies (100 atoms, 15 k-points, bands at 22 k-points, spin-polarised, cell with vacuum): 16 min on 16 vCPUs (Intel Xeon).", "HSE06 single point with band energies (20 atoms, 24 k-points, bands at 1 k-point, spin-polarised): 54 s on 16 vCPUs (Intel Xeon).", "HSE06 single point (60 atoms, 8 k-points, spin-polarised, cell with vacuum): 8.8 min on 16 vCPUs (AMD EPYC).", "HSE06 single point (80 atoms, 8 k-points, spin-polarised, cell with vacuum): 19 min on 32 vCPUs (Intel Xeon).", "Together these used 201 vCPU-hours.", "These runs were for 8 cuts of its faces together."]}}